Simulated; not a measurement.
{"material": "amorphous Al₀.₈Y₀.₂O₁.₂₉N₀.₁₄ on AlGaAs₂", "family": "amorphous insulators on silicon, germanium and other cubic channels", "design": {"channel": "AlGaAs2", "host": "Al", "guest": "Y", "share": 0.2, "nitrogen": 0.1}, "what": "one periodic stack of amorphous Al₀.₈Y₀.₂O₁.₂₉N₀.₁₄ and AlGaAs₂(001), with two interfaces", "formula": "Al72Ga24Y12As40N10O87", "method": "A stack is periodic, with two abrupt interfaces on AlGaAs₂(001), and has no native oxide, interlayer, hydrogen or fixed charge. Both of the channel's faces end in Al and Ga. The insulator has just enough extra anions to take the electrons of the faces' cut bonds. The channel is an unstrained, ordered cell of eight atoms, and not a random alloy. The insulator was melted and quenched between the faces by the learned potential PET-MAD, with every mass set to 25 u, under restraints that keep the channel whole, its back bonds free of anions, the anions apart and the film unpolarised. Then r²SCAN relaxed it for up to about eight steps at one k-point, with the channel's inner planes held, and lined up the two sides by the potentials at their atoms. The insulator's edges are medians over 6 cells of the glass alone, which PET-MAD quenched and r²SCAN relaxed. They are from PBE0 with 1/ε∞ of exact exchange, in one snapshot of PET-MAD's zero-point and 300 K vibrations. The channel's edges are HSE06's at r²SCAN's lattice, with the valence edge raised as spin–orbit coupling raises r²SCAN's. The code is our DFT code, but for the channel's lattice and spin–orbit shift and the glass's ε∞, which are VASP's.", "check_against_measurements": {"summary": "This method failed its check, against internal photoemission from one group on 12 channels and photoemission from seven groups on silicon. Between channels, a change in the insulator's conduction edge over the channel's valence edge was 0.68 eV off (root mean square), where 0.5 was allowed and predicting no change gives 0.70. A change of insulator was 0.69 eV off for electrons, against 0.64, and 0.87 for holes, against 0.92. Without silica, both were about twice as far off as predicting no change. Against internal photoemission, the conduction edges of insulators other than silica lay 0.5 eV too low on silicon, on average, and 0.5 eV too high on germanium. Barriers for holes were 0.7 eV too high on average, and Al₂O₃'s and HfO₂'s on silicon 0.9 to 2.3 eV too high. Nine of the alloy channels weren't compared, SiGe among them. The channel's gap, which the barrier for electrons subtracts, is unchecked, as are the density, the permittivity and the bonds.", "properties": {}}, "caveats": ["The potential feels no long-range field, and it sets where the ions near the interface end up, and so the interface's dipole. Melting eight pairs again in r²SCAN moved their mean barriers by up to 0.7 eV, and the standard errors leave that out.", "A stack has a gap if r²SCAN gives it over 0.3 eV at its one k-point. The others are averaged in, and the mean is unsound if they are the majority.", "By our own rule, a cell is partly crystallised if its cations' strongest Bragg peak is over half a perfect crystal's. Glassy ones have 0.15 to 0.4 of it, and some lie between.", "The hybrid's gaps of these glasses can miss those of real films by about 2 eV either way. Silica's is 9.9 eV against a measured 8.9 (Afanas'ev and Stesmans, 2000)."], "this_stack": {"electron_barrier_ev": 1.49, "hole_barrier_ev": 2.868, "r2scan_gap_at_one_k_point_ev": 2.155}, "mean_of_all_stacks": {"electron_barrier_ev": 1.292, "hole_barrier_ev": 3.066, "percent_with_a_gap": 100.0}, "partly_crystallised": false, "strongest_bragg_peak_of_the_cations": 0.139, "mean_atom_of_the_channel_faces": {"bonds_to_insulator_anions": 1.938, "bonds_to_insulator_cations": 0.312, "bonds_along_the_face": 0.0, "share_with_under_four_bonds": 0.062}, "largest_force_left_ev_angstrom": 0.137, "quench_ps": 13.8, "structure_from_learned_potential": {"lattice_angstrom": [[11.347, 0.0, 0.0], [0.0, 11.347, 0.0], [0.0, 0.0, 31.251]], "sites_fractional": [["Al", 0.9623, 0.9713, 0.4573], ["Ga", 0.2659, 0.2516, 0.4519], ["Al", 0.0161, 0.5224, 0.4552], ["Ga", 0.2141, 0.7114, 0.4408], ["Al", 0.5056, 0.0329, 0.454], ["Ga", 0.7438, 0.2307, 0.449], ["Al", 0.5358, 0.5493, 0.4593], ["Ga", 0.7532, 0.7457, 0.4466], ["As", 0.1307, 0.3788, 0.4116], ["As", 0.3787, 0.1305, 0.4026], ["As", 0.1219, 0.885, 0.4116], ["As", 0.385, 0.6263, 0.4077], ["As", 0.6296, 0.3881, 0.4127], ["As", 0.8793, 0.1167, 0.4067], ["As", 0.6199, 0.8837, 0.4111], ["As", 0.8826, 0.6248, 0.4049], ["Al", 0.0061, 0.2527, 0.3643], ["Ga", 0.2505, 0.0021, 0.3627], ["Al", 0.0022, 0.756, 0.3625], ["Ga", 0.2541, 0.4974, 0.3634], ["Al", 0.5074, 0.261, 0.3635], ["Ga", 0.7467, 0.9977, 0.3623], ["Al", 0.5027, 0.7572, 0.3631], ["Ga", 0.7524, 0.5005, 0.3631], ["As", 0.1246, 0.125, 0.3177], ["As", 0.3754, 0.375, 0.3177], ["As", 0.1246, 0.625, 0.3177], ["As", 0.3754, 0.875, 0.3177], ["As", 0.6246, 0.125, 0.3177], ["As", 0.8754, 0.375, 0.3177], ["As", 0.6246, 0.625, 0.3177], ["As", 0.8754, 0.875, 0.3177], ["Al", 0.0, 0.0, 0.2723], ["Ga", 0.25, 0.25, 0.2723], ["Al", 0.0, 0.5, 0.2723], ["Ga", 0.25, 0.75, 0.2723], ["Al", 0.5, 0.0, 0.2723], ["Ga", 0.75, 0.25, 0.2723], ["Al", 0.5, 0.5, 0.2723], ["Ga", 0.75, 0.75, 0.2723], ["As", 0.1246, 0.375, 0.2269], ["As", 0.3754, 0.125, 0.2269], ["As", 0.1246, 0.875, 0.2269], ["As", 0.3754, 0.625, 0.2269], ["As", 0.6246, 0.375, 0.2269], ["As", 0.8754, 0.125, 0.2269], ["As", 0.6246, 0.875, 0.2269], ["As", 0.8754, 0.625, 0.2269], ["Al", 0.0, 0.25, 0.1815], ["Ga", 0.25, 0.0, 0.1815], ["Al", 0.0, 0.75, 0.1815], ["Ga", 0.25, 0.5, 0.1815], ["Al", 0.5, 0.25, 0.1815], ["Ga", 0.75, 0.0, 0.1815], ["Al", 0.5, 0.75, 0.1815], ["Ga", 0.75, 0.5, 0.1815], ["As", 0.1246, 0.125, 0.1362], ["As", 0.3754, 0.375, 0.1362], ["As", 0.1246, 0.625, 0.1362], ["As", 0.3754, 0.875, 0.1362], ["As", 0.6246, 0.125, 0.1362], ["As", 0.8754, 0.375, 0.1362], ["As", 0.6246, 0.625, 0.1362], ["As", 0.8754, 0.875, 0.1362], ["Al", 0.0016, 0.9988, 0.0894], ["Ga", 0.2464, 0.2537, 0.0904], ["Al", 0.9936, 0.5068, 0.0903], ["Ga", 0.2527, 0.7507, 0.0901], ["Al", 0.4985, 0.0041, 0.0914], ["Ga", 0.751, 0.2448, 0.091], ["Al", 0.5047, 0.4969, 0.0899], ["Ga", 0.7565, 0.7434, 0.0884], ["As", 0.1178, 0.382, 0.0472], ["As", 0.3758, 0.1316, 0.0451], ["As", 0.1245, 0.87, 0.0439], ["As", 0.39, 0.6322, 0.0436], ["As", 0.6231, 0.3618, 0.046], ["As", 0.8798, 0.1275, 0.0438], ["As", 0.6319, 0.882, 0.0479], ["As", 0.88, 0.6245, 0.0377], ["Al", 0.9846, 0.2723, 0.9982], ["Ga", 0.2655, 0.9885, 0.0041], ["Al", 0.0314, 0.7371, 0.9898], ["Ga", 0.2427, 0.5138, 0.0063], ["Al", 0.5167, 0.2278, 0.9956], ["Ga", 0.7468, 0.0089, 0.9998], ["Al", 0.4952, 0.7887, 0.0006], ["Ga", 0.7574, 0.4711, 1.0], ["Y", 0.5177, 0.1432, 0.6186], ["O", 0.8536, 0.2218, 0.7685], ["Y", 0.5298, 0.3169, 0.7641], ["Al", 0.9104, 0.4001, 0.9164], ["O", 0.2514, 0.7267, 0.7983], ["O", 0.4405, 0.5551, 0.8052], ["O", 0.2402, 0.9661, 0.7248], ["O", 0.1219, 0.0527, 0.5777], ["Al", 0.0489, 0.3802, 0.5917], ["O", 0.346, 0.5389, 0.6515], ["O", 0.0283, 0.2839, 0.5452], ["O", 0.9914, 0.0441, 0.7337], ["O", 0.9693, 0.8523, 0.5694], ["O", 0.8304, 0.5072, 0.6603], ["Al", 0.8627, 0.7926, 0.7365], ["O", 0.992, 0.9383, 0.6529], ["Al", 0.6448, 0.6691, 0.5393], ["Al", 0.6475, 0.866, 0.6635], ["O", 0.5644, 0.7531, 0.9512], ["Al", 0.6792, 0.4955, 0.8532], ["O", 0.9704, 0.8327, 0.9549], ["O", 0.2005, 0.3078, 0.7157], ["Al", 0.9925, 0.9794, 0.598], ["Al", 0.8382, 0.219, 0.6264], ["Al", 0.3976, 0.6854, 0.7806], ["O", 0.736, 0.741, 0.6417], ["Y", 0.4923, 0.5629, 0.9355], ["O", 0.9221, 0.4326, 0.4815], ["Al", 0.8367, 0.0899, 0.5355], ["O", 0.878, 0.8478, 0.4743], ["N", 0.6366, 0.5618, 0.5858], ["Y", 0.3071, 0.1469, 0.7026], ["N", 0.7262, 0.6036, 0.8145], ["O", 0.5734, 0.596, 0.8756], ["Al", 0.92, 0.9277, 0.9165], ["Al", 0.347, 0.4845, 0.8411], ["O", 0.3541, 0.8179, 0.8866], ["Al", 0.3687, 0.9248, 0.9269], ["O", 0.8275, 0.4196, 0.5683], ["O", 0.5889, 0.565, 0.6824], ["Al", 0.1748, 0.549, 0.9261], ["N", 0.7561, 0.9667, 0.9376], ["Al", 0.1038, 0.935, 0.7477], ["O", 0.036, 0.4908, 0.9111], ["O", 0.1127, 0.8044, 0.8651], ["O", 0.413, 0.0119, 0.4961], ["O", 0.9716, 0.0566, 0.5066], ["N", 0.7813, 0.227, 0.5116], ["O", 0.9707, 0.2985, 0.6303], ["Y", 0.9908, 0.5424, 0.6973], ["O", 0.6525, 0.8362, 0.8628], ["Al", 0.4352, 0.5611, 0.697], ["O", 0.1568, 0.5471, 0.7402], ["O", 0.0495, 0.0255, 0.8973], ["O", 0.7633, 0.9548, 0.5373], ["Al", 0.0729, 0.8018, 0.6669], ["O", 0.073, 0.1916, 0.9663], ["O", 0.5645, 0.3313, 0.5486], ["O", 0.6254, 0.1234, 0.982], ["O", 0.0443, 0.528, 0.5782], ["Al", 0.9799, 0.3127, 0.7644], ["Y", 0.8029, 0.2475, 0.845], ["O", 0.8474, 0.8255, 0.7909], ["O", 0.0052, 0.6639, 0.8045], ["Y", 0.8631, 0.6108, 0.5998], ["Al", 0.1266, 0.6807, 0.7671], ["Y", 0.3718, 0.8543, 0.6819], ["N", 0.0593, 0.9509, 0.8042], ["N", 0.2424, 0.5745, 0.8733], ["Al", 0.2559, 0.4202, 0.7498], ["Al", 0.7633, 0.2349, 0.7224], ["N", 0.7747, 0.9116, 0.7089], ["O", 0.5434, 0.9333, 0.705], ["O", 0.0618, 0.2155, 0.7982], ["Al", 0.2438, 0.0911, 0.6128], ["O", 0.4625, 0.1637, 0.8425], ["Al", 0.6467, 0.9957, 0.74], ["Al", 0.7275, 0.5173, 0.7011], ["O", 0.8315, 0.1538, 0.6785], ["O", 0.636, 0.1545, 0.7343], ["O", 0.6436, 0.6493, 0.4794], ["Al", 0.619, 0.2045, 0.5214], ["Al", 0.8617, 0.8324, 0.5312], ["Al", 0.6273, 0.9398, 0.5666], ["O", 0.3295, 0.4294, 0.576], ["Y", 0.0863, 0.4148, 0.8471], ["O", 0.2786, 0.0107, 0.8472], ["O", 0.4275, 0.3908, 0.8809], ["O", 0.1605, 0.1598, 0.6532], ["O", 0.8012, 0.696, 0.5395], ["Al", 0.3449, 0.1297, 0.5197], ["Al", 0.1438, 0.1305, 0.9241], ["Al", 0.6378, 0.0844, 0.9282], ["O", 0.9423, 0.4409, 0.7945], ["Al", 0.9806, 0.8125, 0.8276], ["O", 0.163, 0.3993, 0.6343], ["O", 0.7869, 0.4308, 0.8847], ["Al", 0.0928, 0.2907, 0.6722], ["Al", 0.7685, 0.9215, 0.8277], ["Al", 0.9653, 0.0839, 0.7908], ["Al", 0.607, 0.654, 0.6325], ["Al", 0.8676, 0.5842, 0.7923], ["Y", 0.4757, 0.9593, 0.8376], ["Al", 0.1364, 0.9571, 0.8553], ["O", 0.8806, 0.8633, 0.8674], ["O", 0.2003, 0.145, 0.4954], ["O", 0.3813, 0.8783, 0.9812], ["O", 0.3403, 0.1505, 0.5745], ["O", 0.8372, 0.6237, 0.7345], ["Al", 0.64, 0.8559, 0.919], ["Y", 0.2779, 0.1924, 0.8197], ["Al", 0.3267, 0.3928, 0.6305], ["O", 0.4944, 0.7808, 0.8061], ["Al", 0.0857, 0.1421, 0.5316], ["O", 0.8437, 0.0639, 0.8273], ["Al", 0.5345, 0.273, 0.8705], ["O", 0.8847, 0.0995, 0.5901], ["Y", 0.198, 0.6121, 0.6095], ["O", 0.6028, 0.1487, 0.4682], ["O", 0.9607, 0.2894, 0.8801], ["O", 0.0252, 0.6638, 0.6454], ["Al", 0.3331, 0.3282, 0.9239], ["O", 0.5124, 0.7692, 0.6465], ["O", 0.4545, 0.2518, 0.9454], ["O", 0.6346, 0.9754, 0.6222], ["O", 0.5797, 0.0887, 0.5546], ["O", 0.4554, 0.5171, 0.503], ["N", 0.2526, 0.3886, 0.8078], ["O", 0.3877, 0.1932, 0.7619], ["O", 0.8813, 0.3694, 0.9717], ["O", 0.1406, 0.635, 0.9732], ["O", 0.1197, 0.6233, 0.473], ["O", 0.6215, 0.3555, 0.8306], ["N", 0.0427, 0.7853, 0.7265], ["Al", 0.8931, 0.0114, 0.6915], ["O", 0.5801, 0.8032, 0.5513], ["O", 0.3777, 0.2768, 0.4984], ["O", 0.6595, 0.1958, 0.8917], ["Al", 0.6072, 0.7, 0.8337], ["O", 0.3913, 0.6889, 0.7249], ["O", 0.9854, 0.3502, 0.7105], ["Al", 0.6759, 0.4045, 0.5833], ["O", 0.2569, 0.0277, 0.9436], ["O", 0.7027, 0.3797, 0.7259], ["Al", 0.2464, 0.7289, 0.8587], ["O", 0.6416, 0.9734, 0.7959], ["O", 0.2249, 0.2438, 0.8949], ["O", 0.5209, 0.9776, 0.9127], ["O", 0.4034, 0.2738, 0.652], ["Al", 0.8877, 0.3487, 0.5241], ["O", 0.2133, 0.7897, 0.6433], ["O", 0.6939, 0.2734, 0.617], ["O", 0.6432, 0.5003, 0.9613], ["N", 0.2961, 0.4626, 0.9528], ["O", 0.4049, 0.4392, 0.7302], ["Al", 0.4223, 0.397, 0.5333], ["O", 0.3586, 0.0285, 0.6446]]}, "structure_after_r2scan": {"lattice_angstrom": [[11.347, 0.0, 0.0], [0.0, 11.347, 0.0], [0.0, 0.0, 31.251]], "sites_fractional": [["Al", 0.9592, 0.9656, 0.4578], ["Ga", 0.2623, 0.2477, 0.4528], ["Al", 0.0134, 0.5168, 0.4558], ["Ga", 0.2115, 0.7086, 0.4417], ["Al", 0.5018, 0.0292, 0.4541], ["Ga", 0.7408, 0.2267, 0.45], ["Al", 0.5315, 0.5449, 0.46], ["Ga", 0.7502, 0.7406, 0.448], ["As", 0.1297, 0.3756, 0.4119], ["As", 0.3758, 0.1289, 0.403], ["As", 0.1204, 0.8821, 0.4122], ["As", 0.3827, 0.6248, 0.4084], ["As", 0.6285, 0.3849, 0.4135], ["As", 0.8771, 0.1137, 0.4078], ["As", 0.6192, 0.8803, 0.4119], ["As", 0.8803, 0.6218, 0.4057], ["Al", 0.0036, 0.25, 0.3647], ["Ga", 0.2488, 0.0003, 0.3627], ["Al", 0.0001, 0.7536, 0.363], ["Ga", 0.2529, 0.4962, 0.3635], ["Al", 0.5058, 0.2593, 0.3638], ["Ga", 0.7452, 0.9958, 0.3626], ["Al", 0.501, 0.7552, 0.3633], ["Ga", 0.7506, 0.4985, 0.3632], ["As", 0.1246, 0.125, 0.3177], ["As", 0.3754, 0.375, 0.3177], ["As", 0.1246, 0.625, 0.3177], ["As", 0.3754, 0.875, 0.3177], ["As", 0.6246, 0.125, 0.3177], ["As", 0.8754, 0.375, 0.3177], ["As", 0.6246, 0.625, 0.3177], ["As", 0.8754, 0.875, 0.3177], ["Al", 0.0, 0.0, 0.2723], ["Ga", 0.25, 0.25, 0.2723], ["Al", 0.0, 0.5, 0.2723], ["Ga", 0.25, 0.75, 0.2723], ["Al", 0.5, 0.0, 0.2723], ["Ga", 0.75, 0.25, 0.2723], ["Al", 0.5, 0.5, 0.2723], ["Ga", 0.75, 0.75, 0.2723], ["As", 0.1246, 0.375, 0.2269], ["As", 0.3754, 0.125, 0.2269], ["As", 0.1246, 0.875, 0.2269], ["As", 0.3754, 0.625, 0.2269], ["As", 0.6246, 0.375, 0.2269], ["As", 0.8754, 0.125, 0.2269], ["As", 0.6246, 0.875, 0.2269], ["As", 0.8754, 0.625, 0.2269], ["Al", 0.0, 0.25, 0.1815], ["Ga", 0.25, 0.0, 0.1815], ["Al", 0.0, 0.75, 0.1815], ["Ga", 0.25, 0.5, 0.1815], ["Al", 0.5, 0.25, 0.1815], ["Ga", 0.75, 0.0, 0.1815], ["Al", 0.5, 0.75, 0.1815], ["Ga", 0.75, 0.5, 0.1815], ["As", 0.1246, 0.125, 0.1362], ["As", 0.3754, 0.375, 0.1362], ["As", 0.1246, 0.625, 0.1362], ["As", 0.3754, 0.875, 0.1362], ["As", 0.6246, 0.125, 0.1362], ["As", 0.8754, 0.375, 0.1362], ["As", 0.6246, 0.625, 0.1362], ["As", 0.8754, 0.875, 0.1362], ["Al", 0.0019, 0.9974, 0.0893], ["Ga", 0.2463, 0.2528, 0.091], ["Al", 0.9932, 0.5059, 0.0902], ["Ga", 0.2522, 0.7502, 0.0904], ["Al", 0.4991, 0.0024, 0.0914], ["Ga", 0.7512, 0.2437, 0.0915], ["Al", 0.5041, 0.4966, 0.0899], ["Ga", 0.7568, 0.7423, 0.0889], ["As", 0.1161, 0.3778, 0.048], ["As", 0.3719, 0.127, 0.046], ["As", 0.1218, 0.8654, 0.0438], ["As", 0.3863, 0.6294, 0.0438], ["As", 0.6189, 0.3569, 0.0467], ["As", 0.877, 0.124, 0.0441], ["As", 0.6296, 0.8772, 0.048], ["As", 0.8756, 0.6204, 0.0379], ["Al", 0.9826, 0.2683, 0.9994], ["Ga", 0.2628, 0.9837, 0.0045], ["Al", 0.0272, 0.7299, 0.9909], ["Ga", 0.2394, 0.5093, 0.0068], ["Al", 0.5122, 0.2206, 0.997], ["Ga", 0.7431, 0.0045, 0.0005], ["Al", 0.4913, 0.784, 0.0008], ["Ga", 0.7518, 0.4653, 0.0006], ["Y", 0.5135, 0.1343, 0.6191], ["O", 0.85, 0.2125, 0.77], ["Y", 0.5254, 0.3082, 0.7645], ["Al", 0.9036, 0.3904, 0.9179], ["O", 0.2469, 0.7164, 0.7993], ["O", 0.4341, 0.5429, 0.8054], ["O", 0.2366, 0.9578, 0.727], ["O", 0.1175, 0.0448, 0.5783], ["Al", 0.0456, 0.3718, 0.5933], ["O", 0.3426, 0.531, 0.6522], ["O", 0.0248, 0.2764, 0.5468], ["O", 0.985, 0.0338, 0.7354], ["O", 0.9663, 0.8459, 0.5703], ["O", 0.8257, 0.4992, 0.6612], ["Al", 0.8586, 0.7828, 0.7377], ["O", 0.9874, 0.9303, 0.6542], ["Al", 0.6404, 0.6622, 0.5403], ["Al", 0.6436, 0.8582, 0.6644], ["O", 0.5615, 0.7463, 0.9521], ["Al", 0.6752, 0.4866, 0.854], ["O", 0.9643, 0.8252, 0.9562], ["O", 0.1954, 0.2947, 0.7178], ["Al", 0.9884, 0.9726, 0.5993], ["Al", 0.8344, 0.2113, 0.6277], ["Al", 0.3931, 0.6744, 0.7816], ["O", 0.7333, 0.733, 0.6428], ["Y", 0.4865, 0.5573, 0.9359], ["O", 0.9204, 0.4266, 0.4825], ["Al", 0.8329, 0.0833, 0.5365], ["O", 0.8754, 0.8421, 0.4751], ["N", 0.6336, 0.5547, 0.5868], ["Y", 0.3045, 0.1368, 0.7028], ["N", 0.7239, 0.5951, 0.8159], ["O", 0.5689, 0.5872, 0.8761], ["Al", 0.9137, 0.9193, 0.9176], ["Al", 0.3422, 0.4727, 0.8417], ["O", 0.3499, 0.8058, 0.888], ["Al", 0.3623, 0.9184, 0.9266], ["O", 0.824, 0.4126, 0.5693], ["O", 0.5852, 0.5563, 0.6839], ["Al", 0.1695, 0.5393, 0.9267], ["N", 0.7513, 0.9613, 0.9382], ["Al", 0.0991, 0.9264, 0.7494], ["O", 0.0322, 0.4765, 0.9122], ["O", 0.1086, 0.7942, 0.8663], ["O", 0.4085, 0.006, 0.4959], ["O", 0.9676, 0.0502, 0.5073], ["N", 0.7779, 0.2206, 0.5127], ["O", 0.9668, 0.2911, 0.632], ["Y", 0.9868, 0.5314, 0.6975], ["O", 0.6481, 0.8287, 0.8637], ["Al", 0.4309, 0.5518, 0.6979], ["O", 0.1519, 0.5367, 0.7413], ["O", 0.0442, 0.0159, 0.8992], ["O", 0.7603, 0.9478, 0.5384], ["Al", 0.0679, 0.7937, 0.6683], ["O", 0.0723, 0.1864, 0.9682], ["O", 0.561, 0.3244, 0.5497], ["O", 0.6219, 0.1178, 0.9831], ["O", 0.0418, 0.5198, 0.5801], ["Al", 0.9754, 0.3042, 0.7664], ["Y", 0.7974, 0.239, 0.8463], ["O", 0.8442, 0.8198, 0.7917], ["O", 0.0003, 0.6569, 0.8051], ["Y", 0.8593, 0.6038, 0.6007], ["Al", 0.1217, 0.6706, 0.7681], ["Y", 0.3682, 0.8458, 0.6828], ["N", 0.0564, 0.9432, 0.806], ["N", 0.239, 0.5628, 0.8742], ["Al", 0.251, 0.4097, 0.751], ["Al", 0.7605, 0.2269, 0.7238], ["N", 0.7694, 0.9018, 0.7098], ["O", 0.5378, 0.9291, 0.7056], ["O", 0.056, 0.2064, 0.8009], ["Al", 0.2393, 0.0829, 0.6132], ["O", 0.4591, 0.1531, 0.8421], ["Al", 0.6426, 0.9876, 0.7407], ["Al", 0.7241, 0.5086, 0.7025], ["O", 0.8279, 0.1454, 0.6797], ["O", 0.6337, 0.1464, 0.7355], ["O", 0.6404, 0.6437, 0.4802], ["Al", 0.6153, 0.1979, 0.5222], ["Al", 0.859, 0.8259, 0.5321], ["Al", 0.6238, 0.9324, 0.5673], ["O", 0.3254, 0.4203, 0.5768], ["Y", 0.0865, 0.3865, 0.8509], ["O", 0.2752, 0.0016, 0.8511], ["O", 0.4226, 0.3791, 0.8815], ["O", 0.1561, 0.1507, 0.6538], ["O", 0.797, 0.6901, 0.5405], ["Al", 0.3404, 0.1232, 0.5201], ["Al", 0.1374, 0.1236, 0.925], ["Al", 0.6307, 0.0778, 0.9291], ["O", 0.94, 0.4294, 0.7982], ["Al", 0.9763, 0.8039, 0.8286], ["O", 0.159, 0.3914, 0.6366], ["O", 0.7816, 0.4215, 0.886], ["Al", 0.0887, 0.2808, 0.6738], ["Al", 0.7645, 0.9127, 0.8287], ["Al", 0.9599, 0.0746, 0.7925], ["Al", 0.6045, 0.6455, 0.6339], ["Al", 0.8657, 0.5722, 0.7943], ["Y", 0.4731, 0.9487, 0.8379], ["Al", 0.1324, 0.9472, 0.8575], ["O", 0.876, 0.8533, 0.8686], ["O", 0.1957, 0.1401, 0.4958], ["O", 0.3778, 0.8739, 0.9814], ["O", 0.3363, 0.141, 0.575], ["O", 0.8347, 0.6129, 0.7359], ["Al", 0.636, 0.8492, 0.9199], ["Y", 0.2759, 0.178, 0.8185], ["Al", 0.3229, 0.3848, 0.6313], ["O", 0.491, 0.7693, 0.8071], ["Al", 0.0819, 0.135, 0.5324], ["O", 0.8381, 0.0548, 0.8287], ["Al", 0.5298, 0.2637, 0.8698], ["O", 0.8806, 0.092, 0.5914], ["Y", 0.1936, 0.6043, 0.6112], ["O", 0.5996, 0.144, 0.4688], ["O", 0.9508, 0.2727, 0.8843], ["O", 0.0196, 0.6568, 0.6468], ["Al", 0.3286, 0.3197, 0.9249], ["O", 0.5109, 0.7609, 0.6484], ["O", 0.4463, 0.2413, 0.9474], ["O", 0.6305, 0.9674, 0.6228], ["O", 0.5761, 0.0813, 0.5551], ["O", 0.4531, 0.5105, 0.5039], ["N", 0.2506, 0.374, 0.8087], ["O", 0.3868, 0.1809, 0.7619], ["O", 0.8768, 0.3641, 0.9735], ["O", 0.1357, 0.627, 0.9738], ["O", 0.1166, 0.619, 0.473], ["O", 0.6176, 0.3467, 0.8309], ["N", 0.0381, 0.777, 0.7279], ["Al", 0.888, 0.0025, 0.6927], ["O", 0.575, 0.7959, 0.5523], ["O", 0.3741, 0.2707, 0.4993], ["O", 0.6527, 0.1879, 0.8923], ["Al", 0.6054, 0.6916, 0.8347], ["O", 0.3883, 0.6798, 0.7259], ["O", 0.9812, 0.3405, 0.7124], ["Al", 0.6725, 0.3971, 0.5843], ["O", 0.252, 0.0222, 0.9443], ["O", 0.7, 0.3713, 0.7272], ["Al", 0.2417, 0.7176, 0.8597], ["O", 0.6376, 0.9632, 0.7966], ["O", 0.2155, 0.2393, 0.8952], ["O", 0.5159, 0.9696, 0.9134], ["O", 0.3994, 0.265, 0.6524], ["Al", 0.8848, 0.3425, 0.525], ["O", 0.2087, 0.7797, 0.6453], ["O", 0.6907, 0.2662, 0.6181], ["O", 0.6373, 0.4941, 0.962], ["N", 0.2921, 0.4547, 0.9537], ["O", 0.3991, 0.4286, 0.7304], ["Al", 0.4192, 0.3903, 0.5342], ["O", 0.353, 0.0186, 0.645]]}, "definitions": "The barrier for holes is the channel's valence edge less the insulator's, and that for electrons is the insulator's conduction edge less the channel's. By our own rule, the glass's valence edge passes over one filled level for every 20 anions, which in oxides usually puts it 0.2 to 0.7 eV under the highest, and with nitrogen can put it further. Its conduction edge passes over up to as many empty levels that are spread over fewer than ten atoms.", "run_times": ["r²SCAN and HSE06 on the channel's crystal in our DFT code (8 atoms): 41 s on 16 vCPUs (AMD EPYC).", "melt, quench and vibrations of the glass with PET-MAD, 6 runs (119 atoms): 2,649 to 3,465 s each on 4 vCPUs (AMD EPYC).", "r²SCAN relaxation of the glass in our DFT code, 6 runs (119 atoms): 105 to 296 s each on 16 vCPUs (AMD EPYC, Intel Xeon).", "levels of the glass in our DFT code, once with HSE06 and twice with dielectric-dependent PBE0, 6 runs (119 atoms): 175 to 276 s each on 16 vCPUs (AMD EPYC, Intel Xeon).", "melt and quench of the insulator on the channel with PET-MAD, 10 runs (245 atoms): 1,083 to 1,680 s each on 16 vCPUs (AMD EPYC).", "r²SCAN relaxation of the stack in our DFT code, 10 runs (245 atoms): 152 to 309 s each on 16 vCPUs (AMD EPYC, Intel Xeon)."]}